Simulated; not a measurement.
{"formula": "HfMn2", "space_group": "P6_3/mmc", "property": "an error bar on a formation energy", "method": {"name": "BEEF-vdW's ensemble, starting from the crystal as relaxed in r²SCAN", "program": "VASP 6.6.1", "settings": {"compare": "elements"}, "run_in": "BEEF-vdW", "as_run": ["Energies in BEEF-vdW, by VASP. Each spread is one standard deviation over its ensemble of functionals, with the structures and densities held.", "The crystal was relaxed again in BEEF-vdW, from its ground state's magnetic order, and its volume fell by 8.2%."], "by_quantity": ["formation energy: BEEF-vdW, with its ensemble's spread"], "in_general": "The crystal, its elements and competing phases are relaxed in BEEF-vdW, which has an ensemble of variants (Wellendorff et al., 2012). All variants are GGAs with the same dispersion, so their spread misses shared errors. Of our 124 nonmagnetic compounds, 65% had a measured enthalpy within one spread. BEEF-vdW's formation enthalpies averaged 0.18 eV per atom too shallow for insulators, 0.12 for carbides, nitrides and borides, and about right for intermetallics. VASP gives the energies, their parts, forces and stresses, and ASE makes the ensemble's members from the parts. Our own scripts step the structures to their minima, take differences between phases, and work out the members' spread and shares."}, "notes": ["Energies in BEEF-vdW, by VASP. Each spread is one standard deviation over its ensemble of functionals, with the structures and densities held.", "It wasn't set against any competing phase.", "All the ensemble's functionals are GGAs, so its spread leaves out what a U or exact exchange would do to d or f electrons with moments. Our 124 test compounds had no moments."], "structure": {"cell": {"a": 5.154, "c": 8.262}, "sites": [["Hf", "4f", "1/3", "2/3", 0.0681], ["Mn", "2a", 0, 0, 0], ["Mn", "6h", 0.8289, 0.6578, 0.25]], "relaxed_in": "r²SCAN", "starting_structure": "a measured one from the Crystallography Open Database"}, "values": {"formation_energy_in_BEEF-vdW_in_eV_per_atom": "-0.254 (relaxed again to a volume 8% smaller than its ground state's)", "spread_of_the_formation_energy_over_BEEF-vdW's_ensemble_in_eV_per_atom": "0.028 (relaxed again to a volume 8% smaller than its ground state's)"}, "notes_on_the_results": {"notes": ["The crystal was relaxed again in BEEF-vdW, from its ground state's magnetic order, and its volume fell by 8.2%.", "Formation energy: −0.254 eV per atom, with a spread of 0.028, from hcp Hf (space group P6_3/mmc) and α-Mn (space group I-43m, taken as ferrimagnetic, unlike the real metal).", "In BEEF-vdW the crystal relaxed again to a volume 8% smaller than its ground state's. So a difference from a value for the ground state's structure may be partly the structure's."], "on_the_method": {"uncertainty_of_the_calculation": {"formation energy": "0.03 eV per atom"}}}, "run_times": {"this_calculation": ["VASP, BEEF-vdW single point, 2 runs (24 atoms, spin-polarised): 2.4 min (12 k-points, light settings) and 31 min (144 k-points) on 32 vCPUs.", "The learned potential PET-OMat, finite-difference Hessian to precondition DFT's relaxation (24 atoms): 8 s on 4 vCPUs (Intel Xeon).", "VASP, BEEF-vdW relaxation (24 atoms, 54 k-points, spin-polarised, 9 steps): 2.5 h on 32 vCPUs (Intel Xeon).", "VASP, BEEF-vdW single point with its error ensemble, 2 runs (spin-polarised): 30 min (29 atoms, 6×6×6 k-mesh) and 38 min (24 atoms, 144 k-points) on 32 vCPUs (AMD EPYC).", "VASP, BEEF-vdW single point with its error ensemble (2 atoms, 3,179 k-points): 77 s on 16 vCPUs (AMD EPYC).", "Together these used 136 vCPU-hours."]}}